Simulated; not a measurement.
{"formula": "Gd2Mo2C3", "space_group": "C2/m", "property": "surface energy and work function", "of": {"face": "(3 1 -1)", "termination": "Mo, with Gd2C3 at 0.38 Å beneath it as cut"}, "method": {"name": "r²SCAN on a slab", "program": "dft", "known_error": "In our r²SCAN tests on four faces of Fe and Ni, work functions were 0.25 to 1.0 eV too low, and Fe's mean surface energy matched measurement; other magnets' are untested."}, "notes": ["The slab was started in the crystal's magnetic order, and no other was tried at the face.", "The surface stress is rough: in our test on one face of a metal, it went from 0.8 to 1.9 N/m with the mesh and the thickness.", "The moments are sizes, for each element's outermost atoms, however deep those lie. Each is within a sphere whose radius is about 0.4 of its atom's shortest bond, so a change in that bond at the face changes the value by that alone.", "The slab is bare and stoichiometric. A learned potential (PET-OMat, with Tb for Gd) chose its cut and starting positions, from which r²SCAN relaxed it. A reconstruction may have been missed, and no other thickness was tried.", "The remaining notes are on the crystal's structure and ground state.", "r²SCAN can choose the wrong magnetic order in a metal."], "caution": "The crystal's structure or ground state is in some doubt; see the notes after the results.", "structure": {"cell": {"a": 11.896, "b": 3.365, "c": 5.773, "beta": 113.6}, "sites": [["Gd", "4i", 0.3917, 0, 0.1809], ["Mo", "4i", 0.1587, 0, 0.3238], ["C", "2a", 0, 0, 0], ["C", "4i", 0.2497, 0, 0.73]], "relaxed_in": "r²SCAN", "starting_structure": "a measured one from the Crystallography Open Database", "slab": {"atoms": 70, "thickness_A": 12.6, "surface_cell": {"a": 7.8, "b": 10.8, "gamma": 89.6}}}, "values": {"surface_energy_J_per_m2": 1.54, "work_function_eV": 3.51, "tensile_surface_stress_averaged_over_directions_N_per_m": 1.3, "outer_atoms_move_out_from_slab_middle_A": {"Mo": -0.26}, "moment_within_spheres_of_topmost_atoms_μB": {"Gd": 7.0}, "their_moment_within_spheres_in_the_crystal_μB": {"Gd": 6.96}}, "ground_state": {"method": "r²SCAN", "program": "dft", "energy_above_hull_meV_per_atom": 0, "magnetic_order": "antiferromagnetic"}, "notes_on_the_results": {"notes": ["The cut breaks 19.0 Gd–Mo (3.19 to 3.57 Å), 9.5 Gd–C (2.57 to 2.58 Å), 7.1 Gd–Gd (3.36 to 3.60 Å), 7.1 Mo–Mo (2.86 to 3.36 Å) and 4.7 Mo–C (2.09 Å) bonds per nm², for the two new faces together.", "The remaining notes are on the crystal's structure and ground state.", "Learned potentials relaxed some other structures of this formula and put them higher, and DFT didn't calculate them, so one may still be lower."]}, "run_times": {"this_property": ["The learned potential PET-OMat, first guess at the structure, which DFT may not use (14 atoms): 9 s on 4 vCPUs (Intel Xeon).", "The learned potential PET-OMat, screening and relaxations of candidate slabs, 4 runs: from 30 s (at most 96 atoms, 1 face) to 3.7 min (at most 96 atoms, 13 faces) on 16 vCPUs (AMD EPYC), summing to 6.5 min.", "r²SCAN relaxation in a fixed cell, 4 runs (spin-polarised, cell with vacuum, 6 steps): from 40 s (14 atoms, 66 k-points) to 2.8 min (28 atoms, 44 k-points) on 16 vCPUs, summing to 8.0 min.", "r²SCAN single point, 7 runs (spin-polarised): from 26 s (14 atoms, 153 k-points, cell with vacuum) to 7.9 min (70 atoms, 42 k-points, cell with vacuum) on 16 vCPUs, summing to 15 min.", "Together these used 7.9 vCPU-hours.", "These runs were for 4 cuts of its faces together."]}}